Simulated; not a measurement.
{"formula": "Ir0.25Ti0.75O2", "space_group": "P4_2/mnm", "property": "random alloy", "of": {"alloy": "Ir1-xTixO2", "x": 0.75}, "method": {"name": "r²SCAN on a special quasirandom cell of 60 atoms, at 0 K and without the entropy of mixing", "program": "The DFT code (the second only in the runs whose times name it), and icet 4.0 for the arrangement", "known_error": "We have no test on such alloys, and in our tests on six alloys of two metals, the mixing energy missed the measured or fitted one by 17 meV per atom on average, and by 48 in Cu–Au."}, "notes": ["In our tests on metals, r²SCAN made strong magnets' moments 14% too large on average, and gave moments to many that have no magnetic order, which can also shift a mixing energy.", "Without a U, r²SCAN's gap in a compound with moments on an open d shell can be several times too narrow, or missing.", "Spin–orbit coupling is left out, though it is strong on Ir, and can change or remove the moments, and with them the order and any gap.", "The distances are means over each shared site's 6 nearest atoms.", "The formation energy is relative to ω-Ti (lower in r²SCAN than its usual form), fcc Ir and O₂ molecules.", "The TiO₂ on the hull lies 14 meV per atom below its usual form, which is in space group P4_2/mnm (COD 9001681).", "Our list of phases has no other structure of this formula, so none was compared."], "caution": "Some of these results are doubtful; see the notes after them.", "values": {"mixing_energy_meV_per_atom": 32.9, "interaction_parameter_eV_per_shared_site": 0.527, "formation_energy_eV_per_atom": -2.688, "net_spin_moment_μB_per_atom": 0.02, "mean_sizes_of_spin_moments_in_atomic_spheres_μB": {"Ir": 0.23}, "density_g_per_cm3": 6.1, "volume_Å3_per_atom": 10.51, "volume_above_vegards_law_percent": 0.5, "mean_nearest_neighbour_distances_Å": {"Ir–O": 1.99, "Ti–O": 1.96}}, "structure": {"cell": {"a": 4.6, "c": 2.982}, "sites": [[{"Ir": 0.25, "Ti": 0.75}, "2a", 0, 0, 0], ["O", "4f", 0.3033, 0.3033, 0]], "relaxed_in": "r²SCAN", "starting_structure": "one between the relaxed IrO2 and TiO2, both begun in the structure of IrO2, which is a measured one from the Crystallography Open Database"}, "ground_state": {"method": "r²SCAN", "program": "dft", "energy_above_hull_meV_per_atom": 44}, "notes_on_the_results": {"notes": ["The cell has no gap in r²SCAN, so HSE06 wasn't run.", "By a learned potential, TiO2 would distort in this structure and gain 1 meV per atom. Its energy and volume leave that out, while the alloy's cell was free to distort, so the mixing energy may be too low, and the departure from Vegard's law may be the distortion's.", "Among measured and predicted phases the hull is of TiO2 (I4_1/amd) and IrO2 (P4_2/mnm), and lies 11 meV per atom below the end members in this structure, from which the mixing energy is taken.", "The mixing energy takes the end members on the cell's own k-points, and would be 33.0 meV per atom with them on their usual meshes. In our tests on small cells of metals, the k-points left errors of up to 4 meV per atom in the mixing energy.", "Neither end member was found to have moments. The cell was first relaxed without spin, and then again from 3 μB on each Ir, all parallel. That ended 1.4 meV per atom lower, and gives the values. No other start was tried, so a lower state may exist. A run without spin in both builds of the DFT code puts its energy on the end members' scale, which shifts it by under 0.01 meV per atom.", "Of its spins of over 0.2 μB, 1 of the 3 on Ir ended against the net moment, and 1 of the 3 on Ir had turned over.", "The structure is the supercell's average, in IrO2's symmetry, and the atoms lie up to 0.10 Å from its sites. A learned potential took the relaxation's first steps, and DFT finished it."]}, "run_times": {"this_property": ["r²SCAN single point, 13 runs: from 2 s (6 atoms, 432 k-points, light settings) to 87 s (12 atoms, 216 k-points, spin-polarised, light settings) on 4 vCPUs, summing to 6.2 min.", "r²SCAN single point, 4 runs: from 7 s (12 atoms, 216 k-points, spin-polarised, light settings) to 6.9 min (60 atoms, 168 k-points) on 16 vCPUs, summing to 7.4 min.", "r²SCAN relaxation, 3 runs: from 12 s (6 atoms, 588 k-points, spin-polarised, 5 steps) to 6.2 min (60 atoms, 80 k-points, 4 steps) on 16 vCPUs (AMD EPYC), summing to 6.7 min.", "r²SCAN relaxation, 3 runs (6 atoms): from 2 s (90 k-points, 2 steps) to 10 s (72 k-points, 7 steps) on 4 vCPUs, summing to 19 s.", "r²SCAN single point with band energies, 3 runs (6 atoms): from 2 s (144 k-points, bands at 13 k-points) to 17 s (648 k-points, bands at 312 k-points) on 4 vCPUs, summing to 22 s.", "r²SCAN single point with density of states (6 atoms, 441 k-points, 3,528-point k-mesh for the density of states): 6 s on 4 vCPUs (AMD EPYC).", "r²SCAN+SOC single point with density of states (6 atoms, 441 k-points, 3,528-point k-mesh for the density of states): 22 s on 16 vCPUs (AMD EPYC).", "The learned potential PET-MAD, first guess at the structure, which DFT may not use (6 atoms): 7 s on 4 vCPUs (AMD EPYC).", "The learned potential PET-MAD, relaxations of the shaken end members, with the choice of their supercell (60 atoms): 23 s on 4 vCPUs (Intel Xeon).", "icet and the learned potential PET-MAD, search for a special quasirandom structure, and its relaxation to start DFT from (60 atoms): 72 s on 4 vCPUs (AMD EPYC).", "r²SCAN relaxation, unconverged, 2 runs (60 atoms, 80 k-points, 6 steps): 12 to 15 min each on 16 vCPUs (AMD EPYC).", "r²SCAN single point, 2 runs (60 atoms, spin-polarised): 7.4 min (80 k-points) and 14 min (168 k-points) on 16 vCPUs (Intel Xeon).", "r²SCAN single point (60 atoms, 80 k-points): 13 min on 4 vCPUs (Intel Xeon).", "r²SCAN relaxation (60 atoms, 80 k-points, spin-polarised, 6 steps): 18 min on 16 vCPUs (Intel Xeon).", "Together these used 23 vCPU-hours.", "Of these, the runs added for a random alloy's supercell used 23 vCPU-hours.", "Its runs, timed or not, include those on its pure end members."]}}